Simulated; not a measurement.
{"formula": "Na2SrU2O7", "space_group": "I4/mmm", "property": "magnetic ground state among collinear orders", "method": {"name": "r²SCAN+U (U = 1 eV on uranium)", "program": "dft", "known_error": "On oxides and halides of Ce and uranium we have tested it on only two measured magnets, which are too few to give its error."}, "notes": ["The moments are spins alone, and a site's is that within a sphere whose radius is about 0.4 of its atom's shortest bond.", "A label such as O2 counts that element's sites, in the structure's order.", "The values with spin–orbit coupling rest on a further run, with no atom moved and the spins started along c. All the others leave it out. A small change in an actinide's spin doesn't show that the coupling matters little.", "The moments on uranium are the spins alone, without the orbital moment, which opposes the spin and is usually as large or larger. The real moments on uranium, and their order, may be quite different, or they may vanish.", "In our tests on UO₂, CeO₂ and CeF₃, the gap in r²SCAN+U was about 1 to 3 eV too narrow (against the measured gaps in Chen and Kaltsoyannis, J. Phys. Chem. C 126, 11426, 2022; Lukens et al., Chemical Science, 2023; and Itoh et al., Journal of Luminescence, 2009).", "With spin–orbit coupling a gap in r²SCAN+U is usually too narrow, so it needn't be nearer the real one than the gap without."], "caution": "Some of these results are doubtful; see the notes after them.", "structure": {"cell": {"a": 4.328, "c": 20.115}, "sites": [["Na", "4d", 0, 0.5, 0.25], ["Sr", "2a", 0, 0, 0], ["U", "4e", 0, 0, 0.3935], ["O", "2b", 0, 0, 0.5], ["O", "4e", 0, 0, 0.2924], ["O", "8g", 0, 0.5, 0.0923]], "relaxed_in": "r²SCAN+U (U = 1 eV on uranium)", "starting_structure": "a calculated one from the Alexandria database"}, "values": {"magnetic_order": "antiferromagnetic", "kind_of_order_is_decided_in_this_method": true, "net_moment_μB_per_formula_unit": 0.0, "site_moments_μB": {"U": [0.87, -0.87], "O2": [0.04, -0.04]}, "with_spin_orbit": {"sizes_of_spin_moments_μB": {"U": 0.81}}, "without_it_on_the_same_k_points": {"sizes_of_spin_moments_μB": {"U": 0.87}}, "list_of_orders": [{"order": "the ground state's order (spins opposed in all of the U–U pairs at 4.29 Å, all at 4.33 Å and half at 6.53 Å)", "energy_meV_per_magnetic_atom": -8.5}, {"order": "spins opposed in all of the U–U pairs at 4.29 Å, half at 4.33 Å and half at 6.53 Å", "energy_meV_per_magnetic_atom": -6.2}, {"order": "spins opposed in none of the U–U pairs at 4.29 Å, all at 4.33 Å and half at 6.53 Å", "energy_meV_per_magnetic_atom": -4.7}, {"order": "spins opposed in all of the U–U pairs at 4.29 Å, none at 4.33 Å and none at 6.53 Å", "energy_meV_per_magnetic_atom": -3.9}, {"order": "parallel spins", "energy_meV_per_magnetic_atom": 0}]}, "ground_state": {"method": "r²SCAN+U", "program": "dft", "energy_above_hull_meV_per_atom": 31}, "notes_on_the_results": {"notes": ["By their coarse meshes of k-points, the list's energies can be several meV off.", "Spins are opposed in all of the U–U pairs at 4.29 Å and in all at 4.33 Å. The pairs that O bridges at over 140° are U–O–U at 4.29 Å (180°) and 4.33 Å (165°), all opposed.", "This is the lowest state found from nine collinear starts. The list's distances and energies, per U, are from rougher runs with fewer k-points, on the structure relaxed from parallel spins. With the full k-points, and relaxed only where that promised a gain, this state lies 8.5 meV per U below parallel spins. Relaxing this order promised next to no gain, so its structure is the one to which the parallel start relaxed. The list leaves out further states, from −3.8 up.", "The electrons with a U may settle in several states, and this is the lowest that a search found in this cell."]}}